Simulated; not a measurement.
{"formula": "RbMnRhCl6", "space_group": "P312", "property": "magnetocrystalline anisotropy and orbital moments", "method": {"name": "r²SCAN with spin–orbit coupling, in the projected form, by second variation", "program": "dft", "known_error": "On insulators with first-row d³ or high-spin d⁵ ions in our tests, it missed the measured anisotropy by up to 0.35 meV per magnetic atom. On eight of those in the DFT code, second variation missed by up to 0.13 meV, which was half of that crystal's measured value, and gave the wrong sign for one with a tiny anisotropy. r²SCAN has no unique form for spins that can tilt. On 60 random magnets with small cells, in the DFT code but with older PAW data and coarser k-meshes, the spin–orbit part in its multicollinear form, which we trust less, differed from the projected form's by a median of 21%, and had the other sign for 6. In the projected form, second variation came within 10% of self-consistent runs for 56 of the 58 of those that had both."}, "notes": ["These values belong to the calculated collinear order, which may well not be the real one, and another order would have others.", "The anisotropy is for 0 K, and includes the dipolar energy. We haven't tested the orbital moments against measurements.", "The remaining notes are on the crystal's structure and ground state.", "In our tests on five chlorides and bromides, the gap in r²SCAN with a U was up to 1.5 eV too narrow.", "r²SCAN+U+rVV10 can choose the wrong magnetic order, or give one to a crystal that really has none."], "caution": "Some of these results are doubtful; see the notes after them.", "values": {"anisotropy_constant_MJ_per_m3": 0.014, "anisotropy_energy_meV_per_magnetic_atom": 0.021, "easy_axis": "c", "direction_is_clear_of_the_known_error": false, "spin_magnetisation_T": 0.23, "orbital_moments_μB": {"spins along c": {"Mn": 0.005}, "spins along [1 −1 0]": {"Mn": 0.004}}}, "structure": {"cell": {"a": 6.308, "c": 7.297}, "sites": [["Rb", "1a", 0, 0, 0], ["Mn", "1d", "1/3", "2/3", 0.5], ["Rh", "1f", "2/3", "1/3", 0.5], ["Cl", "6l", 0.3724, 0.0218, 0.6872]], "relaxed_in": "r²SCAN+U+rVV10 (U = 1.7 eV on Mn)", "starting_structure": "a calculated one from the Alexandria database"}, "ground_state": {"method": "r²SCAN+U+rVV10", "program": "dft", "energy_above_hull_meV_per_atom": 36, "magnetic_order": "ferromagnetic", "kind_of_order_is_decided_in_this_method": false}, "notes_on_the_results": {"notes": ["Spin–orbit coupling is added to the collinear state by second variation. In r²SCAN the spin moments within atomic spheres are Mn 4.45, Cl 0.03 μB. This calculation leaves out the U, so its moments and gap differ from the ground state's. Without spin–orbit coupling, and on a rough k-mesh, the gap is about 1.8 eV.", "The easy axis comes out as c. Spins at right angles to it, along [1 −1 0], cost 0.0212 meV per magnetic atom more, so K = 0.0135 MJ/m³, to within about 0.0003 from the k-points and their smearing. K is less than semilocal functionals usually miss by in an insulator, so which direction is easier isn't settled.", "In meV per magnetic atom, the energy along [1 −1 0] less that along c is made of +0.0324 from spin–orbit coupling in second variation and −0.0112 from the dipolar fields between the atoms (without a sample's shape). Half the change in each element's spin–orbit energy is Rb +0.0001, Mn +0.0167, Rh +0.0032, Cl +0.0112. That splits what two elements cause together equally between them, and would add up to the first part if second order were exact.", "Orbital moments are means over a site's atoms, projected on orthogonalised (Löwdin) atomic orbitals, in second variation, and positive where parallel to the atom's spin.", "The anisotropy field 2|K|/M would be 0.146 T and the hardness 0.56, but no field, magnetic hardness or energy product is given as a value, since K's sign isn't settled.", "The dipolar part is summed over the spin density of the run without spin–orbit coupling. It leaves out each atom's field on itself, taking an atom to be all the points that lie nearest to it. With touching spheres as the atoms, it would be −0.0096 meV per magnetic atom, in place of −0.0112.", "In its projected form, r²SCAN sees the spin density only along the direction that is being tested, so a tilt of the spins away from that direction has no exchange field.", "The finest k-mesh has 512 points, with a smearing of 0.05 eV. The directions are compared by their free energies at that smearing. The PAW data and the cutoff, of 528 eV, are the defaults of the DFT code.", "The remaining notes are on the crystal's structure and ground state.", "The magnetic order is undecided, since the lowest states are too close to rank with confidence."]}, "run_times": {"this_property": ["r²SCAN single point (9 atoms, 4×4×4 k-mesh, spin-polarised): 24 s on 4 vCPUs (Intel Xeon).", "NumPy and SciPy, dipolar sum over the spin density: 11 s on 4 vCPUs (Intel Xeon).", "r²SCAN single point with force-theorem magnetic anisotropy, continued from the converged state (9 atoms, 4×4×4 k-mesh, 8×8×8 k-mesh for the non-self-consistent bands, spin-polarised): 2.5 min on 4 vCPUs (Intel Xeon).", "Together these used 12 vCPU-minutes."]}}